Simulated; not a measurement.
{"formula": "MgIrAgZn", "space_group": "F-43m", "property": "Mössbauer parameters", "of": {"nucleus": "193Ir"}, "method": {"name": "r²SCAN", "program": "dft", "known_error": "In our tests its isomer shifts missed 7 measured ones by 0.12 mm/s on average, of a range of 2.5, but none was in an alloy."}, "notes": ["The parameters are for atoms at rest. They are calculated with harder PAW data than usual. Velocities are for the γ ray of 73 keV.", "The isomer shift is against Ir metal, from the density at the nucleus by a straight line that is fitted to the measured shifts of 7 sites. So few sites make the known error itself unsure, and five of them are complex ions, which we calculated in salts of our own choice.", "The values leave out spin–orbit coupling."], "structure": {"cell": {"a": 6.223}, "sites": [["Mg", "4a", 0, 0, 0], ["Ir", "4c", 0.25, 0.25, 0.25], ["Ag", "4d", 0.75, 0.75, 0.75], ["Zn", "4b", 0.5, 0.5, 0.5]], "relaxed_in": "r²SCAN", "starting_structure": "a calculated one from the Alexandria database"}, "values": {"sites": {"Ir": {"isomer_shift_mm_per_s": -0.12, "quadrupole_splitting_mm_per_s": 0}}}, "ground_state": {"method": "r²SCAN", "program": "dft", "energy_above_hull_meV_per_atom": 78, "magnetic_order": "none"}, "notes_on_the_results": {"notes": ["By Löwdin's projections, Ir's d orbitals hold 8.72 electrons. These counts move charge from anions to cations, so they compare only between sites with like neighbours, and to about 0.03 electron."]}, "run_times": {"this_property": ["r²SCAN single point with electric field gradients, 2 runs (4 atoms, 800 eV cutoff): 57 s (19×19×19 k-mesh) and 2.0 min (25×25×25 k-mesh) on 4 vCPUs (Intel Xeon).", "r²SCAN single point (4 atoms, 15×15×15 k-mesh): 20 s on 4 vCPUs (Intel Xeon).", "Together these used 13 vCPU-minutes."]}}